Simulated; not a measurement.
{"formula": "Ga4SiO8", "space_group": "C2/m", "property": "point defect", "of": {"defect": "interstitial H"}, "method": {"name": "DD-RSH-CAM supercell at one k-point, with the atoms held where r²SCAN left them after a search in PBEsol, and corrected for its size", "program": "VASP 6.6.1, with our DFT code for the band gap and the permittivities, and pydefect 0.10.1 for the correction", "known_error": "Hydrogen's levels were 0.13 eV from measured ones on average in eight semiconductors, though in wide gaps it came out deep where a shallow state is also seen."}, "notes": ["Charges from +1 to −1 were calculated, in a supercell of 78 atoms whose images lie 9.6 Å apart. There, at one mean-value k-point, away from Γ, VASP relaxed ten defect structures with PBEsol, and then, with r²SCAN, the best at each charge that the defect held. A relaxation stops, often at its first step in the second functional, once it is predicted to gain under 4 meV more in the first or 8 meV in the second, and that gain is counted. One that runs out of steps may have up to 50 meV left. The size correction (after Kumagai and Oba) uses a static permittivity of 8.8 to 12.5 by axis.", "Only its likeliest places were calculated, so a lower one may have been missed. Only the nearest neighbours are listed, so longer bonds may be left out.", "In our tests on nine oxides of Zn, Cd or main-group metals, DD-RSH-CAM's gap was always wider than the measured one, by 0.7 eV on average. So this gap may be too wide, and levels may lie nearer one edge or both than is given.", "The remaining notes are on the crystal's structure and ground state.", "The gap in r²SCAN is typically 20 to 30% too narrow, by our tests."], "caution": "Some of these results are doubtful; see the notes after them.", "structure": {"cell": {"a": 12.291, "b": 2.942, "c": 9.311, "beta": 126.2}, "sites": [["Ga", "4i", 0.2435, 0, 0.6434], ["Ga", "4i", 0.461, 0, 0.2774], ["Si", "2a", 0, 0, 0], ["O", "4i", 0.1156, 0, 0.7031], ["O", "4i", 0.1523, 0, 0.2066], ["O", "4i", 0.3544, 0, 0.5367], ["O", "4i", 0.4447, 0, 0.0681]], "relaxed_in": "r²SCAN", "starting_structure": "a calculated one from the Alexandria database"}, "values": {"host_band_gap_eV": 6.32, "stable_charges": null, "transition_levels": [{"charges": "+1/-1", "above_valence_band_eV": null, "below_conduction_band_eV": null}]}, "ground_state": {"method": "r²SCAN", "program": "our DFT code", "energy_above_hull_meV_per_atom": 65, "magnetic_order": "none"}, "notes_on_the_results": {"notes": ["VASP then ran DD-RSH-CAM on two of the defect's structures and on the perfect cell, with the atoms held. Those are the states that were stable in r²SCAN or might become so, and the hybrid hasn't tested any other charge. The valence-band top is the perfect cell's highest level, moved by r²SCAN's step from its k-point to the true top, and the gap of 6.3 eV is DD-RSH-CAM's by our DFT code. DD-RSH-CAM's share of exact exchange falls from 100% at short range to 29% at long range, which is the inverse of the crystal's electronic permittivity, and is half way between at 0.3 Å.", "As the Fermi level rises through the gap, the defect's charge seems to go from +1 to −1. (+1/−1) isn't settled: at a charge of 0, the search for a trapped electron found only one that has at most a quarter of its orbital on any one atom, and whose depth this method can't give. Such a carrier can still be a small polaron that one atom shares with its neighbours. By r²SCAN or r²SCAN+rVV10, with the self-interaction taken out, most that we examined had over two thirds of their orbital on seven atoms. Whatever that state's energy, the charges +1 and −1 cross 4.94 eV above the valence-band top and 1.38 eV below the conduction-band bottom, so the donor level is at least that deep. The charge of −1 may not be stable at all, since the state at a charge of 0 may lie lower.", "Counting from the valence-band top, the study from r²SCAN's energies, in HSE06's gap of 4.6 eV, has (+1/−1) unsettled at 3.58 eV.", "At a charge of +1, it has 1 O at 0.99 Å. At a charge of −1, it has 1 Ga at 1.51 Å, and one Ga atom has moved 1.2 Å towards it."]}, "run_times": {"this_property": ["Our DFT code, r²SCAN DFPT permittivity and Born charges with their ground state (13 atoms, 81 k-points, further k-points of its own for the field's response): 27 s on 16 vCPUs (AMD EPYC).", "Our DFT code, RPA@r²SCAN dielectric matrix at one q-point with its ground state (13 atoms, 3 k-points, 1,219 empty bands, 150 eV screening cutoff): 12 s on 16 vCPUs (AMD EPYC).", "Our DFT code, DD-RSH-CAM single point (13 atoms, 48 k-points): 36 s on 16 vCPUs (Intel Xeon).", "Our DFT code, DD-RSH-CAM's screened stand-in single point with band energies (13 atoms, 48 k-points, bands at 1 k-point): 39 s on 16 vCPUs (AMD EPYC).", "Our DFT code, r²SCAN single point (13 atoms, 81 k-points): 6 s on 4 vCPUs (AMD EPYC).", "Our DFT code, HSE06 single point with band energies (13 atoms, 48 k-points, bands at 1 k-point): 34 s on 16 vCPUs (AMD EPYC).", "Our DFT code, r²SCAN single point with band energies (13 atoms, 144 k-points, bands at 4 k-points): 9 s on 4 vCPUs (AMD EPYC).", "Our DFT code, r²SCAN DFPT Γ-point phonons, permittivity and Born charges with their ground state (13 atoms, 81 k-points, further k-points of its own for the field's response): 24 s on 16 vCPUs (AMD EPYC).", "pydefect, finite-size charge corrections, 16 runs: 2 to 3 s each on 4 vCPUs (AMD EPYC), summing to 44 s.", "Its runs, timed or not, include those on the perfect crystal, and the semilocal search for the defect's structures."]}}